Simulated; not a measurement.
{"material": "amorphous Si₉₂Ca₈ oxynitride with 28% N", "family": "silicate glasses and oxynitrides", "design": {"base": "Si", "second": "Ca", "second_percent": 8, "third": null, "third_percent": 0, "fourth": null, "fourth_percent": 0, "nitrogen": 28}, "nominal_atomic_percent": {"Ca": 2.98, "N": 17.57, "O": 45.18, "Si": 34.27}, "method": "The learned potential PET-MAD-S 1.6 cooled 6 melts of about 102 atoms (starting temperature 4000 to 4300 K) at 88 to 95 K/ps, with its pressure corrected to DFT's, to 45% of their starting temperature, and then to 300 K in a few ps. r²SCAN+rVV10 then relaxed each glass's atoms and volume at 0 K. Springs kept the hot anions from pairing. So fast a quench leaves more disorder than a real glass has, and the composition may really crystallise or unmix. VASP then calculated the cells in r²SCAN+rVV10 at one k-point, without spin. A learned potential proposes how the ions follow a strain or a field, and directions in which it slides are pinned. That can leave one cell's modulus a fifth too high. The moduli are Voigt's averages, an upper bound. Neighbours are counted within 1.32 times the cation's usual distance to its three nearest anions, and their means are over the cations. The mean bond length averages each kind of bond's median. The formation energy is from the elements' crystals and molecules, with no correction. The electrons' responses are plain r²SCAN's. The spectrum is of independent electrons on a finer mesh, with the empty bands raised by HSE06's shift. Tauc's line is fitted where α is 30,000 to 200,000 per cm, and no gap is given where it ends well below the cells' lowest transitions. The index is at 633 nm, from ε∞ in a finite field, with that spectrum's dispersion.", "check_against_measurements": {"summary": "Against measurements on dense films and bulk glasses of oxides and oxynitrides, this method's mean error, and its root-mean-square error in a change, were: density 1% low and 5% (45 cases); Young's modulus 18% low and 21% (29 cases); index 1% high and 3% (34 cases); dielectric constant κ 3% low and 37% (76 cases); Tauc gap 13% low and 23% (31 cases, and 1 with no value). Over amorphous materials of all sorts, they were 1% high and 2% for 50 bond lengths, and 1% high and 13% for 53 coordination numbers. No formation energy or thermal conductivity was compared.", "properties": {"density": {"bar": "met", "least_change_taken_as_resolved": "12%"}, "Young's modulus": {"bar": "missed, with an error in a change of 21% (23% among films), against a bar of 11% and 64% for predicting no change", "least_change_taken_as_resolved": "26%"}, "refractive index": {"bar": "missed, with an error in a change of 4.1% among films, against a bar of 3.5% and 19% for predicting no change", "least_change_taken_as_resolved": "7%"}, "dielectric constant κ": {"bar": "missed, with an error in a change of 37% (45% among films), against a bar of 15% and 90% for predicting no change", "least_change_taken_as_resolved": "57%"}, "Tauc gap": {"bar": "missed, with an error in a change of 23%, against a bar of 9% and 39% for predicting no change", "least_change_taken_as_resolved": "26%"}, "mean bond length": {"bar": "missed, with an error in a change of 2.7% among films, against a bar of 2% and 22% for predicting no change", "least_change_taken_as_resolved": "4%"}, "mean coordination number": {"bar": "missed, with an error in a change of 13% (15% among films), against a bar of 10% and 69% for predicting no change", "least_change_taken_as_resolved": "17%"}}}, "density_g_per_cm3": {"mean": 2.487, "standard_error": 0.026, "cells": 6}, "youngs_modulus_gpa": {"mean": 98.527, "standard_error": 4.498, "cells": 6}, "refractive_index": {"mean": 1.621, "standard_error": 0.006, "cells": 4}, "static_dielectric_constant": {"mean": 5.508, "standard_error": 0.198, "cells": 4}, "tauc_gap_ev": {"mean": 5.363, "standard_error": 0.109, "cells": 4}, "mean_coordination": {"mean": 4.101, "standard_error": 0.019, "cells": 6}, "mean_bond_length_angstrom": {"mean": 1.742, "standard_error": 0.003, "cells": 6}, "formation_energy_ev_per_atom": {"mean": -2.37, "standard_error": 0.004, "cells": 6}, "neighbours": {"Ca": {"N": {"number": 1.5, "median_distance_angstrom": 2.362}, "O": {"number": 3.889, "median_distance_angstrom": 2.45}}, "N": {"Ca": {"number": 0.25, "median_distance_angstrom": 2.362}, "Si": {"number": 2.704, "median_distance_angstrom": 1.72}}, "O": {"Ca": {"number": 0.254, "median_distance_angstrom": 2.45}, "Si": {"number": 1.978, "median_distance_angstrom": 1.632}}, "Si": {"N": {"number": 1.39, "median_distance_angstrom": 1.72}, "O": {"number": 2.6, "median_distance_angstrom": 1.632}}}, "spectrum": {"note": "Near and below the gap it includes the defect states that so fast a quench leaves.", "photon_energy_ev": [4.4, 4.9, 5.4, 5.9, 6.4, 6.9, 7.4, 7.9, 8.4], "epsilon_2": [0.009, 0.02, 0.047, 0.112, 0.217, 0.358, 0.558, 0.833, 1.143]}, "notes_on_the_results": {"remarks": ["HSE06's highest filled and lowest empty levels at Γ, which may be a defect's, lie 3.85, 4.34, 4.85, 3.75 eV apart in the cells. It puts the six levels on each side of the gap 0.99 eV further apart, on average, than r²SCAN does.", "Tauc's line is fitted to the cells' mean r²SCAN spectrum of independent electrons, raised by that much, where α is 30,000 to 200,000 cm⁻¹. α first reaches 10,000 cm⁻¹ at 5.55 eV and 100,000 cm⁻¹ at 7.35 eV.", "The cells' own indices are 1.631, 1.622, 1.605, 1.625, and those cells' mean density is 2.455 g/cm³."]}, "run_times": ["melt and quench on the learned potential PET-MAD-S 1.6, 6 runs (102 atoms): 6,523 to 6,989 s each on 4 vCPUs (AMD EPYC).", "r²SCAN+rVV10 relaxation in VASP, 6 runs (102 atoms): 207 to 605 s each on 16 vCPUs (AMD EPYC, Intel Xeon).", "r²SCAN response to a field in VASP, 4 runs (102 atoms): 798 to 1,768 s each on 16 vCPUs (AMD EPYC, Intel Xeon).", "r²SCAN+rVV10 force constants in VASP, 4 runs (102 atoms): 510 to 814 s each on 16 vCPUs (AMD EPYC, Intel Xeon).", "r²SCAN+rVV10 elastic constants in VASP, 6 runs (102 atoms): 644 to 1,007 s each on 16 vCPUs (AMD EPYC, Intel Xeon).", "HSE06 levels in VASP, 4 runs (102 atoms): 134 to 164 s each on 16 vCPUs (Intel Xeon).", "r²SCAN optical spectrum in VASP, 4 runs (102 atoms): 416 to 808 s each on 16 vCPUs (AMD EPYC, Intel Xeon)."]}